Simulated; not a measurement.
{"formula": "TaPtSi", "space_group": "P-62m", "property": "plasma frequency and Fermi velocity", "method": {"name": "r²SCAN", "program": "The DFT code and BoltzTraP2 26.3.1", "known_error": "In our tests on 28 metals, its plasma frequencies missed the measured ones by 13% in the median and were mostly too high, most of all in the magnets Fe and FeSn, at 1.7 and 2.6 times the measured."}, "notes": ["BoltzTraP2 interpolated the bands from 351 irreducible k-points. The sums over the Fermi surface are at 300 K, without spin–orbit coupling. The plasma frequency is Drude's, unscreened. All electrons are taken to have one mean free path λ, which isn't calculated. Correlations that make electrons heavier are left out."], "caution": "The crystal's structure or ground state is in some doubt; see the notes after the results.", "values": {"plasma_frequency_eV": 2.53, "rms_fermi_velocity_1e5_m_per_s": 2.64, "resistivity_times_mean_free_path_1e-16_ohm_m2": 24.7, "lowest_plasma_frequency_eV": 2.33, "highest_plasma_frequency_eV": 2.87, "resistivity_times_mean_free_path_along_best_axis_1e-16_ohm_m2": 21.0, "resistivity_times_mean_free_path_along_worst_axis_1e-16_ohm_m2": 27.2}, "structure": {"cell": {"a": 6.384, "c": 3.859}, "sites": [["Ta", "3f", 0.4073, 0, 0], ["Pt", "3g", 0.7349, 0, 0.5], ["Si", "1a", 0, 0, 0], ["Si", "2d", "1/3", "2/3", 0.5]], "relaxed_in": "r²SCAN", "starting_structure": "a calculated one from the Open Quantum Materials Database"}, "ground_state": {"method": "r²SCAN", "program": "dft", "energy_above_hull_meV_per_atom": 50, "magnetic_order": "none"}, "notes_on_the_results": {"notes": ["The plasma frequency is 2.33 eV in the ab plane and 2.87 along c, with a root mean square of 2.53. On their own k-mesh, these sums have 0.53 states per eV and atom at the Fermi level.", "The resistivity times λ is 27.2 × 10⁻¹⁶ Ω m² in the ab plane and 21.0 along c, with a harmonic mean of 24.7.", "The remaining notes are on the crystal's structure and ground state.", "The crystal lies 50 meV per atom above another structure of this formula, one from the Materials Project in space group Pnma."]}, "run_times": {"this_property": ["r²SCAN single point with band energies, 2 runs (9 atoms, 360 k-points): 33 s (bands at 70 k-points) and 40 s (bands at 144 k-points) on 4 vCPUs (Intel Xeon).", "r²SCAN single point with band energies, 3 runs (9 atoms, 360 k-points): from 13 s (bands at 351 k-points) to 25 s (bands at 320 k-points) on 16 vCPUs (Intel Xeon), summing to 58 s.", "BoltzTraP2, band interpolation and Boltzmann transport, 3 runs (9 atoms, 4 bands): from 2 s (70 irreducible k-points) to 4 s (144 irreducible k-points) on 4 vCPUs (Intel Xeon), summing to 9 s.", "Together these used 21 vCPU-minutes."]}}